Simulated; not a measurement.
{"title": "The residual resistivity of LiAl (B32) with Al on sites of Li, 6.2 for each 100 of all its sites, which is 12% of its Li sites", "composition, at.%": {"Li": 43.8, "Al": 56.2}, "the perfect crystal": "LiAl (B32), Fd-3m (227)", "series": ["The residual resistivity of LiAl (B32) with Al on sites of Li", "The residual resistivity of LiAl (B32) with defects, about 6 for each 100 of all the crystal's sites", "The residual resistivity of aluminides with Al on sites of the other element, about 6 for each 100 of all the crystal's sites"], "method": "The Kubo–Greenwood formula, summed by our own script on the levels and velocities of plane-wave PAW DFT in VASP 6.6.1, in r²SCAN, PBEsol and LDA, all on structures that PBEsol relaxed at 400 eV on 2×2×2 k-points. Each method has one self-consistent run on each cell, on 8 other inequivalent k-points, at 400 eV, with a Gaussian smearing of 0.1 eV and the PBE PAW datasets Li and Al. The runs have no spin, and no moments were tried. A periodic cell conducts perfectly by itself, so each one's conductivity, as a mean over directions, was summed with an added scattering rate η of 0.1 to 0.5 eV (a Lorentzian's half width), and fitted to 1/(ρ + aη) + cη. The result is the cells' mean ρ, and the extrapolation is our own. The atoms are at rest, so it leaves out phonons, as well as grain boundaries, surfaces, spin–orbit coupling and localisation beyond the cell.", "structures found by": "Three supercells of different shapes each had 96 Li and 96 Al sites. In each, 12 random Li atoms were replaced by Al. Each cell was shaken and relaxed on the learned potential PET-MAD, and PBEsol then relaxed its atoms and its cell. The disorder is frozen in, and wasn't annealed. We didn't calculate whether the crystal would hold so much, or would hold it in this form, so a real film may instead have other defects, clusters or a second phase.", "our tests": "We compared about 680 of our results with about 3 defects for each 100 sites, in PBEsol, with the dilute limit by another method and program, which they needn't match exactly. In hosts with ample carriers, about 530 defects with no spin gave a median of 0.99 times that limit, with four fifths between 0.78 and 1.22 times, and all between 0.3 and 2.5. Another 70 weak scatterers, whose limit is under 5 µΩ·cm, gave 0.8 to 2.3 times, and 34 that were run with spin 0.2 to 1.9. In semimetals and other hosts with few carriers, 46 gave 0.1 to 3.3 times. That leaves out the cases that we call unresolved and ten whose guests lay in another place, and no larger amount was compared. The functionals share these errors, so their spread is no bound on them.", "lab check": "This method narrowly passed its lab check on crystals. r²SCAN (or PBEsol, for three with moments) was off by a factor of 1.32 on average, where our limit for passing is 1.35, against the measured residual resistivities of 21 crystals with 2 to 26% of vacancies or solutes. It gave 0.6 to 1.3 times the measured value, but 3.5 times for one nitride whose perfect crystal is unstable. It put in the right order all ten pairs that differ only in amount, and whose measured values differ by over 20%. None had interstitials or exchanged atoms, and none was of NiAl, TiN, Ru, Mo, Rh or Ir.", "doubts": ["Some of these results are doubtful; see the notes after them."], "results": {"r²SCAN": {"the residual resistivity, in µΩ·cm": 80.9, "the same from each cell alone, µΩ·cm": [61.8, 65.7, 115], "the same from η of 0.2 to 0.6 eV, µΩ·cm": 91.3, "the same for the perfect crystal, which should give zero, µΩ·cm": 5.0, "states at the Fermi level, per eV and atom": 0.25, "the perfect crystal's states there": 0.18}, "PBEsol": {"the residual resistivity, in µΩ·cm": 70.7, "the same from each cell alone, µΩ·cm": [53.9, 57.5, 101], "the same from η of 0.2 to 0.6 eV, µΩ·cm": 79.6, "the same for the perfect crystal, which should give zero, µΩ·cm": 4.2, "states at the Fermi level, per eV and atom": 0.27, "the perfect crystal's states there": 0.22}, "LDA": {"the residual resistivity, in µΩ·cm": 71.0, "the same from each cell alone, µΩ·cm": [54.2, 57.3, 102], "the same from η of 0.2 to 0.6 eV, µΩ·cm": 80.3, "the same for the perfect crystal, which should give zero, µΩ·cm": 4.2, "states at the Fermi level, per eV and atom": 0.27, "the perfect crystal's states there": 0.22}}, "the methods' range, as % of their mean": 14, "the resistivity over the number of defects for each 100 of all the sites, µΩ·cm": {"r²SCAN": 13, "PBEsol": 11, "LDA": 11}, "each element's rough share of the states at the Fermi level within the atoms' spheres, in r²SCAN, %": {"Li": 29, "Al": 71}, "the relaxed cells, in PBEsol": {"density, g/cm³": 1.88, "the perfect crystal's density, g/cm³": 1.77, "swelling over the perfect crystal with as many sites, % by volume (unsure by 0.5 points or more)": 1.1, "the largest principal strain of any cell against the perfect crystal, at equal volumes, % (unsure by up to 2 points)": 8.3, "rms move of the atoms from their sites, Å": 0.31, "shortest and typical distance from an atom of the first element to the nearest of the second, Å": {"Li–Li": [2.67, 2.78], "Li–Al": [2.65, 2.74], "Al–Al": [2.69, 2.75]}}, "the first cell": {"vectors, Å": [[9.628, 9.654, 0.0], [-10.266, 10.293, -5.837], [-6.835, 6.852, 11.637]], "atoms, Å": [["Li", -5.14, 14.82, -1.51], ["Li", -7.31, 13.81, -2.95], ["Li", -1.97, 18.0, -1.51], ["Li", -4.15, 17.01, -2.92], ["Li", -8.33, 11.6, -1.51], ["Li", 1.01, 11.89, 1.5], ["Li", -0.08, 9.73, 0.04], ["Li", 3.15, 12.92, 0.06], ["Li", -2.21, 8.65, 1.48], ["Li", -3.25, 6.48, 0.02], ["Li", 1.67, 7.98, 4.37], ["Li", -0.52, 6.92, 2.93], ["Li", 2.7, 10.17, 2.95], ["Li", -1.52, 4.72, 4.37], ["Li", -3.72, 3.77, 2.94], ["Li", -6.85, 16.5, -0.05], ["Li", -2.64, 21.93, 1.42], ["Li", -3.64, 19.73, -0.04], ["Li", -9.01, 15.51, 1.42], ["Li", -2.37, 15.26, 1.41], ["Li", -3.46, 13.12, -0.04], ["Li", -8.81, 8.85, 1.38], ["Li", -0.24, 16.35, -0.06], ["Li", -5.59, 12.02, 1.43], ["Li", -6.68, 9.89, -0.05], ["Li", -1.77, 11.44, 4.4], ["Li", -3.9, 10.35, 2.92], ["Li", 1.41, 14.65, 4.39], ["Li", -0.71, 13.59, 2.9], ["Li", -4.95, 8.2, 4.37], ["Li", 2.47, 16.82, 2.91], ["Li", 0.98, 11.89, 7.32], ["Li", -0.03, 9.7, 5.84], ["Li", 3.15, 12.9, 5.83], ["Li", -2.21, 8.65, 7.33], ["Li", -3.22, 6.48, 5.81], ["Li", -8.55, 18.24, 4.34], ["Li", -10.75, 17.19, 2.87], ["Li", -5.36, 21.45, 4.32], ["Li", -7.55, 20.46, 2.9], ["Li", -11.75, 15.01, 4.28], ["Li", -5.17, 14.85, 4.35], ["Li", -7.28, 13.76, 2.88], ["Li", -1.98, 18.06, 4.35], ["Li", -4.11, 16.97, 2.86], ["Li", -8.37, 11.62, 4.37], ["Li", -0.89, 20.2, 2.88], ["Li", -2.42, 15.31, 7.27], ["Li", -3.49, 13.14, 5.84], ["Li", -8.85, 8.88, 7.3], ["Li", -0.26, 16.38, 5.84], ["Li", -5.63, 12.07, 7.29], ["Li", -1.74, 11.38, 10.19], ["Li", -3.91, 10.37, 8.74], ["Li", 1.49, 14.63, 10.2], ["Li", -4.94, 8.15, 10.2], ["Li", 2.49, 16.8, 8.74], ["Li", 0.8, 18.5, -4.39], ["Li", -7.07, 23.16, 5.76], ["Li", -5.62, 12.08, -4.4], ["Li", -13.48, 16.73, 5.78], ["Li", -5.8, 18.68, 7.25], ["Li", -6.86, 16.55, 5.79], ["Li", -12.23, 12.26, 7.21], ["Li", -3.68, 19.77, 5.76], ["Li", -9.01, 15.47, 7.25], ["Li", -10.1, 13.33, 5.79], ["Li", 1.65, 7.99, -1.43], ["Li", -7.34, 13.75, 8.73], ["Li", 4.86, 11.24, -1.43], ["Li", -4.11, 17.01, 8.74], ["Li", -1.56, 4.76, -1.44], ["Li", -10.53, 10.59, 8.75], ["Li", 4.4, 8.44, 1.46], ["Li", 3.36, 6.27, 0.01], ["Li", 7.61, 11.68, 1.5], ["Li", 6.59, 9.49, 0.01], ["Li", 1.21, 5.24, 1.49], ["Li", -1.75, 11.41, -1.48], ["Li", -3.88, 10.31, -2.95], ["Li", 1.45, 14.62, -1.47], ["Li", -0.68, 13.54, -2.96], ["Li", -4.95, 8.19, -1.45], ["Li", -7.09, 7.11, -2.93], ["Al", -8.42, 11.66, -4.37], ["Al", -0.23, 0.24, 0.04], ["Al", -5.24, 14.93, -4.4], ["Al", 2.99, 3.43, -0.01], ["Al", -0.95, 20.23, -2.92], ["Al", -2.03, 18.09, -4.38], ["Al", 6.17, 6.67, -0.02], ["Al", -2.12, 8.55, -1.45], ["Al", -10.19, 13.42, 8.71], ["Al", 4.19, 15.09, 1.49], ["Al", 1.09, 11.78, -1.44], ["Al", -6.94, 16.6, 8.73], ["Al", 4.29, 15.0, -1.43], ["Al", -3.75, 19.87, 8.72], ["Al", -1.61, 4.83, 1.48], ["Al", 5.97, 13.31, 0.06], ["Al", 4.92, 11.2, 4.38], ["Al", 1.56, 8.09, 1.5], ["Al", -0.42, 6.86, 0.01], ["Al", 4.79, 11.27, 1.52], ["Al", 2.76, 10.1, 0.03], ["Al", -5.85, 18.72, 1.4], ["Al", -8.96, 15.42, -1.46], ["Al", -10.13, 13.37, -2.93], ["Al", -5.77, 18.66, -1.45], ["Al", -6.96, 16.66, -2.94], ["Al", -10.06, 13.32, -0.04], ["Al", -2.57, 21.87, -1.43], ["Al", -3.75, 19.82, -2.96], ["Al", -5.51, 11.96, -1.5], ["Al", -6.7, 9.95, -2.96], ["Al", -2.3, 15.17, -1.5], ["Al", -3.51, 13.18, -2.99], ["Al", -8.77, 8.81, -1.55], ["Al", -0.32, 16.36, -2.99], ["Al", -5.06, 8.27, 1.47], ["Al", 2.59, 16.71, -0.04], ["Al", -1.85, 11.51, 1.48], ["Al", -3.81, 10.27, -0.03], ["Al", 1.36, 14.74, 1.48], ["Al", -0.61, 13.48, -0.03], ["Al", -2.11, 8.58, 4.42], ["Al", -3.34, 6.56, 2.9], ["Al", -5.41, 5.43, 7.27], ["Al", 1.03, 11.82, 4.4], ["Al", -0.15, 9.8, 2.94], ["Al", -5.39, 5.42, 4.38], ["Al", 3.09, 13.0, 2.96], ["Al", -11.82, 15.1, 1.41], ["Al", -3.68, 3.69, 5.83], ["Al", -8.65, 18.34, 1.44], ["Al", -0.41, 6.86, 5.82], ["Al", -13.95, 13.99, 2.84], ["Al", -5.44, 21.52, 1.43], ["Al", 2.77, 10.1, 5.8], ["Al", -8.43, 11.67, 1.44], ["Al", -10.44, 10.5, -0.07], ["Al", -5.22, 14.88, 1.43], ["Al", -7.22, 13.66, -0.06], ["Al", -2.01, 18.11, 1.42], ["Al", -4.04, 16.9, -0.03], ["Al", -5.55, 11.98, 4.38], ["Al", -6.73, 9.96, 2.92], ["Al", -2.33, 15.21, 4.35], ["Al", -3.54, 13.2, 2.89], ["Al", -6.67, 9.9, 5.85], ["Al", -8.77, 8.82, 4.38], ["Al", -0.34, 16.44, 2.88], ["Al", -5.03, 8.26, 7.32], ["Al", -7.07, 7.11, 5.83], ["Al", -0.71, 13.6, 8.75], ["Al", -1.83, 11.5, 7.33], ["Al", -3.85, 10.27, 5.84], ["Al", 1.37, 14.72, 7.33], ["Al", -0.65, 13.53, 5.84], ["Al", -2.43, 15.3, -4.44], ["Al", -10.28, 19.97, 5.78], ["Al", -12.37, 18.84, 4.37], ["Al", -13.56, 16.79, 2.86], ["Al", -9.22, 22.11, 4.34], ["Al", -10.35, 20.03, 2.9], ["Al", -15.6, 15.65, 4.35], ["Al", -7.13, 23.28, 2.87], ["Al", -8.93, 15.39, 4.33], ["Al", -10.11, 13.37, 2.84], ["Al", -5.74, 18.61, 4.33], ["Al", -6.92, 16.61, 2.84], ["Al", -12.16, 12.2, 4.29], ["Al", -3.73, 19.79, 2.84], ["Al", -8.48, 11.7, 7.27], ["Al", -0.84, 20.14, 5.78], ["Al", -5.26, 14.93, 7.31], ["Al", -7.24, 13.7, 5.79], ["Al", -2.07, 18.17, 7.29], ["Al", -4.02, 16.91, 5.79], ["Al", -5.56, 11.99, 10.21], ["Al", -6.75, 9.97, 8.73], ["Al", -2.37, 15.25, 10.21], ["Al", -3.54, 13.23, 8.73], ["Al", 0.18, 3.04, 0.04], ["Al", -8.76, 8.8, 10.23], ["Al", -0.36, 16.43, 8.73], ["Al", -11.87, 15.11, 7.25], ["Al", -13.85, 13.91, 5.74], ["Al", -8.63, 18.3, 7.25], ["Al", -10.64, 17.09, 5.75], ["Al", -5.42, 21.54, 7.23], ["Al", -7.45, 20.33, 5.78]]}, "notes_on_the_results": {"doubts": ["In r²SCAN, PBEsol and LDA the cells differ so much that the value is over 15% unsure.", "A cell changed its shape by 8%, which a film's surroundings might not allow. So it may no longer have the named structure."]}, "run_times": ["relaxations with the learned potential PET-MAD, and not DFT, 4 runs (192 atoms): 37 to 77 s each on 4 vCPUs (AMD EPYC).", "PBEsol relaxation, in VASP, 4 runs (192 atoms): 100 to 491 s each on 32 vCPUs (AMD EPYC).", "r²SCAN single point with optical matrix elements, in VASP, 6 runs (192 atoms): 495 to 970 s each on 32 vCPUs (AMD EPYC).", "PBEsol single point with optical matrix elements, in VASP, 6 runs (192 atoms): 261 to 361 s each on 32 vCPUs (AMD EPYC, Intel Xeon).", "LDA single point with optical matrix elements, in VASP, 6 runs (192 atoms): 255 to 510 s each on 32 vCPUs (AMD EPYC, Intel Xeon)."]}